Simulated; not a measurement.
{"fragment": "AlBr3", "formula": "AlBr3", "face": "D0₂₃-ZrAl₃(110)", "about": "Part of a network of reactions for the thermal atomic layer deposition of ZrAl3 on itself. The slab was cut from the crystal at rev-vdW-DF2's lattice (a = 4.007, c = 17.296 Å), and is 8.6 Å thick, with its lowest 57% of atoms held and Al outermost. In rev-vdW-DF2 it had the lowest surface energy of 26 endings of 5 low-index faces that aren't polar, each in its smallest cell, at chemical potentials midway between those of the film's equilibria with its two neighbouring solids. In rev-vdW-DF2's tests of this slab with Cl, CO and an adatom, a finer k-mesh than the energies' moved an energy of adsorption by up to 0.03 eV (1.9%), a wider cell (where the site was the same) by 0.01 eV (0.7%), and more held layers by 0.05 eV (3.6%), where the percentages are of those energies' mean size. The film is taken to be this form of the crystal, though it may grow in another, or be amorphous.", "method": "Plane-wave PAW DFT. rev-vdW-DF2 made the structures and vibrations, from starts that learned potentials proposed, and r²SCAN+rVV10, optB88-vdW and RPBE are single points on those structures. optB88-vdW is close kin to rev-vdW-DF2, so their agreement shows little, and RPBE has no dispersion, so it binds large fragments too weakly. A star marks what is adsorbed. Each fragment is alone in its cell on a clean face, where a film that grows is crowded and rough. Energies are electronic, with no zero-point energy unless they say so. The slab is Al66Zr18, with its lowest 48 atoms held, in a cell of 1.47 nm² by 25 Å, with a dipole correction. Its k-mesh is 2×2 shifted for structures and 3×3 shifted for energies, which are extrapolated from a Gaussian smearing of 0.2 eV. Each energy had a search for lower electronic states. rev-vdW-DF2's also tested for a magnet, and the other methods have spin only where it found one. Free molecules and solids were relaxed in rev-vdW-DF2 too, in cells and meshes of their own, and each method has one cutoff for them and the slab. Atoms count as bonded within 1.22 times the sum of their covalent radii plus 0.1 Å, and hollows of different stacking aren't told apart. Wavenumbers are with the slab held still, so by the reduced mass the stretch of a bond to one of its atoms is too low, by up to about half where that atom is much the lighter.", "search": "The learned potential PET-MAD relaxed 112 starts, which were made by docking it at random sites. It then tried 64 changes to the lowest. Another learned potential relaxed 144 more starts. DFT relaxed 5 of the proposed structures.", "known_errors": ["Against 9 binding energies of H, O and small molecules on Ru, Rh and Ir, derived from measurements, the mean absolute error was 0.33 eV (29% of the mean size) in rev-vdW-DF2, 0.49 (43%) in r²SCAN+rVV10, 0.33 (29%) in optB88-vdW and 0.29 (25%) in RPBE. In rev-vdW-DF2, all of them were too strong. RPBE's error is mostly that of NH₃ and two alkanes, which it binds too weakly or not at all. In rev-vdW-DF2, 7 differences between them of over 0.2 eV (0.61 on average) were 25% off, and 100% had the right sign. So rev-vdW-DF2 missed our pass mark (0.2 eV and 25%, with differences under 50% off and 85% right in sign). Trends between faces are barely tested. No measured case had a halogen, a precursor or a large ligand, or was on Mo or a compound.", "In all 26 whole reactions that were checked against tabulated enthalpies (of metal halides, carbonyls and RuO₄), all four methods put the way from the gaseous precursor to the film too far uphill, by a mean 1.6 to 1.9 eV a molecule (47% to 57% of the mean size). Their spread doesn't show this error, and how it's shared among the steps is unknown.", "A random 75 early fragments were searched again, about three times as hard and from another seed. In rev-vdW-DF2 that found a state over 0.1 eV lower (3% of a mean formation energy) in 6 of them, by at most 0.8 eV. The larger ones among them had had about 50 to 65 starts on PET-MAD, where later ones have 112."], "first_starts_that_became_something_else_on_PET-MAD": {"AlBr2* + Br*": 15}, "adsorption_energy_eV": {"reaction": "AlBr3(g) → AlBr3*", "rev-vdW-DF2": -2.38, "r²SCAN+rVV10": -2.46, "optB88-vdW": -2.33, "RPBE": -1.45, "range": "1.01 eV, 47% of their mean size (0.13 eV without RPBE)", "signs": "agree"}, "formation_energy_eV": {"reaction": "Al(solid) + 3 HBr(g) → AlBr3* + 1.5 H2(g)", "rev-vdW-DF2": -5.37, "r²SCAN+rVV10": -5.59, "optB88-vdW": -5.59, "RPBE": -4.36, "range": "1.23 eV, 24% of their mean size (0.22 eV without RPBE)", "signs": "agree"}, "desorption": {"about": "Whole, by detailed balance with an ideal gas, assuming that every collision sticks with no barrier, on 15 sites a nm². It may react sooner. The adsorbate's atoms vibrate harmonically on a rigid slab, with imaginary modes and those under 50 cm⁻¹ raised to that, which understates the entropy of what is loosely bound.", "°C": [200, 300, 400], "rev-vdW-DF2_zero_point_change_on_adsorbing_eV": 0.0, "free_energy_of_adsorption_at_10_Pa_eV": {"rev-vdW-DF2": [-1.09, -0.83, -0.58], "r²SCAN+rVV10": [-1.17, -0.92, -0.67], "optB88-vdW": [-1.04, -0.79, -0.54], "RPBE": [-0.16, 0.1, 0.35]}, "log10_rate_constant_per_s": {"rev-vdW-DF2": [-7.9, -3.7, -0.7], "r²SCAN+rVV10": [-8.8, -4.4, -1.4], "optB88-vdW": [-7.4, -3.3, -0.4], "RPBE": [2.0, 4.5, 6.2], "range": [10.8, 8.9, 7.6], "range_without_RPBE": [1.4, 1.1, 1.0]}}, "in_rev-vdW-DF2": {"bonded": "Al to 3 Al and 1 Zr; Br to 1 Al (×3)", "bonds_to_the_slab_Å": {"Al1–Zr(s)": [2.79], "Al1–Al(s)": [2.82, 2.95, 2.99], "Br2–Al(s)": [2.74], "Br3–Al(s)": [2.72], "Br4–Al(s)": [2.53]}, "own_bonds_Å": {"Al1–Br2": 2.43, "Al1–Br3": 2.45, "Al1–Br4": 2.61}, "bader_charge_e": -1.28, "bader_charges_e": {"Al1": 1.1, "Br2": -0.79, "Br3": -0.79, "Br4": -0.79}, "work_function_eV": {"clean": 4.21, "with_it": 4.52}, "d_band_centre_of_the_bonded_atoms_when_clean_eV": 1.24, "largest_move_of_a_slab_atom_Å": 0.11, "wavenumbers_cm-1": "30 35 42 67 77 90 100 117 127 205 288 331", "poses_and_their_eV_above_it_on_the_structures_mesh": [["Al to 3 Al and 1 Zr; Br to 1 Al (×3)", 0.0], ["Al to 4 Al and 1 Zr; Br to 1 Al (×3)", 0.05]], "structure_Å": "Al1 0.00 0.00 1.32; Br2 -1.96 0.86 2.47; Br3 2.04 0.56 2.56; Br4 -0.04 -2.36 2.44; Zr(s) 0.15 0.10 -1.47; Al(s) 2.64 -0.33 0.06; Al(s) 0.68 -2.41 0.02; Al(s) -2.49 0.66 -0.21"}, "run_times": ["a search for a fragment's poses with the learned potential PET-MAD (88 atoms): 505 s on 16 vCPUs (Intel Xeon).", "relaxations with a learned potential, and not DFT (88 atoms): 12 s on one shared H100.", "rev-vdW-DF2 relaxation of a slab, 6 runs (84 to 88 atoms): 34 to 162 s each on 16 vCPUs (AMD EPYC, Intel Xeon).", "rev-vdW-DF2 single point on a slab, with a search for lower electronic states, 4 runs (84 to 88 atoms): 63 to 411 s each on 16 vCPUs (AMD EPYC, Intel Xeon).", "r²SCAN+rVV10 single point on a slab, with a search for lower electronic states, 2 runs (84 to 88 atoms): 99 to 166 s each on 16 vCPUs (AMD EPYC, Intel Xeon).", "optB88-vdW single point on a slab, with a search for lower electronic states, 2 runs (84 to 88 atoms): 43 to 56 s each on 16 vCPUs (AMD EPYC).", "RPBE single point on a slab, with a search for lower electronic states, 2 runs (84 to 88 atoms): 25 to 31 s each on 16 vCPUs (AMD EPYC).", "rev-vdW-DF2 force constants of an adsorbate by finite differences in the DFT code (88 atoms): 587 s on 16 vCPUs (Intel Xeon)."]}